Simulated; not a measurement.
{"formula": "Ba3Y2H2O5", "space_group": "Imm2", "property": "spin–orbit splittings at the band edges", "method": {"name": "r²SCAN with spin–orbit coupling", "program": "dft", "known_error": "In our tests on 11 semiconductors with no atom heavier than tellurium, r²SCAN's split-off energies were typically 5% under the measured ones (in Carrier and Wei, arXiv:cond-mat/0403409), while its gaps are usually too narrow, and its spin splittings have had only one test against measurement (Sakano et al., arXiv:1205.3005)."}, "notes": ["The bands, and so the gap, were made self-consistent with spin–orbit coupling, with no atom moved.", "Coordinates of k are in the reciprocal axes of the conventional cell.", "The remaining notes are on the crystal's structure and ground state.", "The gap in r²SCAN is typically 20 to 30% too narrow, by our tests."], "structure": {"cell": {"a": 4.42, "b": 22.841, "c": 4.407}, "sites": [["Ba", "2a", 0, 0, 0], ["Ba", "4d", 0, 0.1738, 0.0647], ["Y", "4d", 0, 0.4058, 0.0597], ["O", "2b", 0, 0.5, 0.1093], ["O", "4d", 0, 0.1042, 0.5728], ["O", "4d", 0, 0.3927, 0.5632], ["H", "4d", 0, 0.2969, 0.0619]], "relaxed_in": "r²SCAN", "starting_structure": "a guess, made by putting other elements into another crystal's structure, and relaxing or resizing it with learned potentials"}, "values": {"r²SCAN_gap_without_the_coupling_eV": 4.06, "r²SCAN_gap_with_the_coupling_eV": 4.05, "valence_top_at": "near k = (0.06, 0.02, 0.08)", "conduction_bottom_at": "near k = (0.5, 0.02, 0.5)", "valence_spin_splitting_meV": 2, "conduction_spin_splitting_meV": 0, "conduction_spin_splitting_coefficient_α_eV_Å": "under 0.05"}, "ground_state": {"method": "r²SCAN", "program": "dft", "energy_above_hull_meV_per_atom": 4, "magnetic_order": "none"}, "notes_on_the_results": {"notes": ["Without the coupling, neither edge is a threefold level that lies clear of the other bands, so no split-off energy is given.", "Spins at the valence edge: the band's two branches lie 1.7 meV apart. The edge lies 0.148 Å⁻¹ from Γ, where time reversal makes them meet, and 36 meV higher than the band there. That is more than the splitting, so the edge has been moved by something else, and no linear coefficient describes it. Close to Γ the band's branches part by 2αk, with α of 0.11 eV Å along [1 0 0] and next to nothing across it, which doesn't count as the edge's.", "Spins at the conduction edge: the band's two branches lie within 1 meV of each other. Near the zone-boundary point k = (0.5, 0, 0.5) they have no splitting that is linear in k, or one with a coefficient under 0.05 eV Å. The fit gives about 0.009, which is too small to be resolved here."]}, "run_times": {"this_property": ["r²SCAN+SOC single point with band energies (12 atoms, 35 k-points, with a search for the band edges over many further k-points): 23 s on 16 vCPUs (AMD EPYC)."]}}